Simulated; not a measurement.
{"material": "amorphous SiO₂/largely crystalline HfO₂ with an oxide layer of 75% Ti and 25% Pm", "family": "dipole layers between amorphous silica and largely crystalline hafnia", "design": {"dopant": "Ti", "codopant": "Pm", "share": 25}, "added_cations_1e14_per_cm2": {"Pm": 1.81, "Ti": 5.44}, "method": "Learned potentials made this structure. NEP89 quenched the two films, and PET-MAD relaxed them, and then, with every mass set to 25 u, melted the middle of the stack at 5000 K, held it at 3200 K for 4.5 ps, cooled it to 1400 K in 9 ps and then to 100 K, and relaxed it. r²SCAN in our DFT code at 500 eV (PAW, Γ point, dipole correction) then relaxed it for up to 12 steps, towards 0.12 eV/Å. Atoms tagged 0 stayed where the potentials put them, and those tagged 2 moved as one body. The undoped stacks' and crystalline oxides' values were calculated beforehand in our DFT code, with the same PAW files. A threshold shift is the vacuum step of a blank, which is the same stack with a layer of HfO₂, less this stack's. The learned potential is poor for open 4f shells, so it melted La in place of Pm, and only the DFT relaxation tells the two apart. There Pm is trivalent, with its 4f electrons held in the core, so their levels are left out of the gap.", "check_against_measurements": "This method missed its check: for six elements, differences between mean shifts were 0.32 V off, where 0.25 was allowed and predicting no change gives 0.44. That supports a large change's direction, and not its size. The other quantities are unchecked. No measured shift was compared for Pm. Measured with Ti alone, in other stacks: about +0.25 V for 1 nm of its oxide (Maeng et al., Applied Physics Letters 96, 082905, 2010).", "limits": "There is no silicon channel, gate metal or fixed charge, and the layer was put at the interface by hand. The potentials have no explicit long-range electrostatics. PET-MAD's energies favour large dipoles more than r²SCAN's do, so it probably exaggerates differences between layers. The slab's free faces can set its gap. The melt's height is fixed by an assumed volume for each oxide, which the added thickness mostly repeats.", "note": "This is one small glass. Its step scatters from glass to glass by 0.6 to 1.2 V, depending on the layer, so only the mean of many is a prediction. A state's shares are as our DFT code divides it among the atoms, and another division would give other shares.", "caution": "Some of these results are doubtful; see the notes after them.", "zero_of_the_shifts": "The blank only adds HfO₂ to HfO₂, which should shift nothing, yet its vacuum step lies 0.26 ± 0.05 V from that of the stack with no layer, for an unknown cause. So the zero of these shifts is unsure by about that much, and those from the blank were mostly more negative than the measured ones. This layer's mean shift is negative from the blank and positive from the stack with no layer, so the calculation doesn't show which way it moves a threshold.", "threshold_shift_of_all_cells_V": {"mean": -0.133, "standard_error": 0.073, "cells": 127, "mean_from_the_stack_with_no_layer": 0.135}, "r2SCAN": {"vacuum_step_hafnia_less_silica_eV": -1.239, "slab_gap_eV": 3.134, "highest_filled_state_shares": {"O": 0.95, "Si": 0.01, "Hf": 0.02, "Pm": 0.01, "Ti": 0.01}, "lowest_empty_state_shares": {"O": 0.2, "Si": 0.0, "Hf": 0.06, "Pm": 0.0, "Ti": 0.74}, "threshold_shift_V": -0.349, "largest_force_left_eV_per_angstrom": 0.191, "dopants": {"Pm": {"effective_coordination_number": 4.66, "oxygen_bond_angstrom": 2.331, "share_of_its_oxygens_on_Si": 0.2, "share_of_its_oxygens_on_Hf": 0.6}, "Ti": {"effective_coordination_number": 4.48, "oxygen_bond_angstrom": 1.879, "share_of_its_oxygens_on_Si": 0.14, "share_of_its_oxygens_on_Hf": 0.75}}, "Si_O_Si_bridges": 44, "oxygens_on_one_Si": 8, "O_O_bonds": 0}, "structure_from_the_learned_potentials": {"cell_angstrom": [10.5, 10.5, 29.0], "elements": "O Si O O Si O O O O O O O Si Si O O Si Si O O Si O O O O O O Si Si O Si Si O Si Si Si O Si O O O Si Si O O O O O Si Si O O Si Si O O O O O O Si O O O O Si O O O O Si O O O O Hf O O Hf O O O O O O O Hf O O O O O O Hf O O O O Hf O O O Hf Hf O O Hf Hf O O O O O O O O Hf O Hf O Hf Hf O Hf O Hf O Hf O Hf Hf O Hf O O Hf O Hf Hf O O Hf O Hf O Pm O O O O O Ti O O O Ti O O Ti O Ti O Ti O Pm O Ti", "tags": "11101010001001110000010010011111101100010101111100010010000101001011001012222211221111222121212211221211112221111112122212222121211121212221121111111111111111111111111", "positions_angstrom": [[2.299, 5.166, 10.075], [3.31, 10.364, 11.837], [10.289, 1.516, 10.779], [10.174, 3.996, 5.225], [7.074, 3.727, 12.47], [6.128, 1.006, 5.703], [5.709, 1.432, 10.223], [4.032, 7.667, 8.326], [0.287, 7.834, 7.541], [8.171, 8.088, 7.89], [1.723, 10.298, 11.89], [9.475, 1.37, 5.616], [5.433, 10.312, 6.597], [2.99, 3.893, 9.393], [9.902, 8.356, 9.869], [8.616, 0.157, 12.039], [9.619, 8.668, 8.291], [2.504, 10.096, 6.859], [2.319, 4.42, 5.603], [2.261, 8.677, 6.057], [0.765, 8.012, 5.996], [6.882, 7.06, 9.963], [1.303, 0.606, 6.486], [10.314, 9.224, 5.386], [6.957, 5.053, 11.561], [5.412, 8.695, 6.28], [7.575, 3.194, 5.527], [1.616, 5.072, 11.542], [4.81, 2.354, 11.157], [4.297, 3.577, 10.278], [6.343, 6.554, 11.399], [8.66, 1.387, 11.027], [10.122, 3.967, 9.771], [4.936, 7.294, 7.022], [3.96, 6.2, 12.903], [0.6, 2.856, 10.43], [6.409, 2.52, 7.829], [6.594, 1.3, 8.89], [6.242, 6.45, 7.469], [1.907, 2.659, 9.468], [8.523, 5.543, 8.449], [0.497, 7.757, 10.943], [10.264, 0.127, 6.27], [8.067, 1.18, 9.531], [1.035, 3.585, 11.804], [3.631, 1.466, 11.742], [8.73, 6.474, 14.345], [6.748, 7.386, 12.757], [9.132, 2.937, 5.933], [0.816, 5.0, 5.857], [6.099, 10.469, 8.08], [1.946, 7.906, 10.196], [6.217, 2.586, 6.204], [9.75, 4.507, 8.323], [0.462, 6.19, 11.449], [9.269, 3.171, 7.537], [0.504, 5.069, 7.455], [4.152, 6.164, 6.146], [0.719, 6.55, 5.293], [3.935, 9.459, 10.602], [3.755, 4.588, 6.376], [2.768, 5.109, 12.68], [2.544, 9.824, 8.451], [3.454, 4.271, 7.94], [0.036, 8.362, 12.375], [7.463, 6.754, 8.462], [4.712, 6.499, 11.475], [8.107, 2.752, 11.718], [3.888, 0.28, 6.456], [4.923, 3.544, 5.878], [3.159, 8.645, 9.393], [9.679, 10.195, 7.733], [1.866, 1.068, 19.056], [2.811, 2.507, 21.755], [0.085, 2.499, 21.95], [4.215, 7.748, 22.245], [2.843, 0.75, 23.706], [8.095, 0.751, 23.706], [7.733, 3.047, 15.777], [4.05, 9.997, 13.278], [0.079, 5.995, 21.954], [8.089, 4.25, 23.721], [7.418, 2.002, 17.5], [3.628, 7.754, 20.043], [9.858, 2.655, 18.476], [6.828, 4.277, 19.184], [9.462, 4.246, 22.246], [2.839, 4.247, 23.716], [0.404, 0.744, 23.765], [7.559, 1.588, 14.573], [2.802, 5.993, 21.758], [9.13, 9.498, 14.403], [8.052, 5.993, 21.76], [7.839, 6.036, 19.63], [8.062, 2.509, 21.76], [0.085, 9.494, 21.946], [4.464, 9.741, 18.198], [0.182, 7.515, 16.301], [1.552, 2.498, 23.338], [8.092, 7.746, 23.711], [5.92, 4.087, 16.389], [5.65, 7.753, 23.775], [3.05, 5.852, 19.459], [5.398, 8.044, 17.323], [1.2, 6.183, 18.754], [7.287, 4.238, 14.001], [4.215, 4.25, 22.245], [6.804, 2.501, 23.342], [5.331, 9.498, 21.953], [1.218, 9.151, 18.746], [9.282, 0.714, 20.06], [1.292, 9.334, 14.455], [6.81, 7.758, 19.046], [9.206, 4.34, 20.19], [3.981, 8.483, 15.908], [0.4, 7.747, 23.77], [3.133, 2.572, 19.552], [5.655, 0.75, 23.768], [9.467, 7.744, 22.242], [5.648, 4.25, 23.774], [7.884, 9.466, 19.592], [4.221, 0.752, 22.241], [2.84, 7.746, 23.713], [6.799, 5.999, 23.345], [5.336, 2.502, 21.952], [7.967, 2.376, 19.445], [5.328, 6.001, 21.959], [3.003, 9.676, 19.589], [2.809, 9.497, 21.757], [10.395, 7.649, 18.201], [10.136, 7.863, 14.473], [6.645, 9.707, 16.949], [1.551, 9.494, 23.337], [3.091, 7.456, 13.406], [8.061, 9.497, 21.758], [0.092, 0.522, 18.362], [0.397, 4.245, 23.772], [9.472, 0.746, 22.24], [6.802, 9.498, 23.34], [9.219, 9.439, 18.108], [4.977, 5.55, 13.97], [1.548, 5.994, 23.342], [9.203, 7.704, 20.114], [10.489, 10.437, 12.935], [6.477, 7.291, 15.714], [4.233, 3.22, 14.84], [9.628, 3.529, 15.821], [4.201, 4.306, 20.192], [3.291, 4.171, 17.947], [4.865, 2.348, 18.383], [5.61, 2.934, 12.465], [0.502, 2.384, 15.373], [9.188, 5.864, 18.188], [0.367, 0.978, 16.507], [0.182, 1.673, 13.772], [5.162, 4.246, 18.055], [4.734, 6.206, 18.14], [6.799, 0.646, 19.484], [5.7, 0.756, 17.575], [2.165, 3.08, 15.34], [0.004, 4.369, 18.889], [1.486, 3.912, 19.764], [3.053, 8.918, 14.45], [5.172, 1.188, 15.918], [6.828, 10.054, 14.556], [4.007, 0.801, 20.25], [6.938, 6.295, 14.304]]}, "structure_after_r2SCAN": {"cell_angstrom": [10.5, 10.5, 29.0], "elements": "O Si O O Si O O O O O O O Si Si O O Si Si O O Si O O O O O O Si Si O Si Si O Si Si Si O Si O O O Si Si O O O O O Si Si O O Si Si O O O O O O Si O O O O Si O O O O Si O O O O Hf O O Hf O O O O O O O Hf O O O O O O Hf O O O O Hf O O O Hf Hf O O Hf Hf O O O O O O O O Hf O Hf O Hf Hf O Hf O Hf O Hf O Hf Hf O Hf O O Hf O Hf Hf O O Hf O Hf O Pm O O O O O Ti O O O Ti O O Ti O Ti O Ti O Pm O Ti", "tags": "11101010001001110000010010011111101100010101111100010010000101001011001012222211221111222121212211221211112221111112122212222121211121212221121111111111111111111111111", "positions_angstrom": [[2.336, 5.242, 10.022], [3.399, 10.354, 11.742], [10.336, 1.562, 10.798], [10.174, 3.996, 5.225], [7.092, 3.797, 12.265], [6.128, 1.006, 5.703], [5.748, 1.508, 10.23], [4.032, 7.667, 8.326], [0.287, 7.834, 7.541], [8.171, 8.088, 7.89], [1.815, 10.253, 11.631], [9.475, 1.37, 5.616], [5.433, 10.312, 6.597], [3.019, 3.931, 9.409], [9.933, 8.419, 9.87], [8.662, 0.264, 12.119], [9.619, 8.668, 8.291], [2.504, 10.096, 6.859], [2.319, 4.42, 5.603], [2.261, 8.677, 6.057], [0.765, 8.012, 5.996], [6.891, 7.136, 9.938], [1.303, 0.606, 6.486], [10.314, 9.224, 5.386], [6.758, 4.983, 11.244], [5.412, 8.695, 6.28], [7.575, 3.194, 5.527], [1.683, 5.208, 11.5], [4.83, 2.396, 11.192], [4.302, 3.633, 10.332], [6.403, 6.565, 11.366], [8.698, 1.401, 10.984], [10.126, 3.983, 9.771], [4.936, 7.294, 7.022], [4.028, 6.355, 13.008], [0.638, 2.925, 10.456], [6.409, 2.52, 7.829], [6.594, 1.3, 8.89], [6.242, 6.45, 7.469], [1.933, 2.702, 9.493], [8.523, 5.543, 8.449], [0.561, 7.833, 10.902], [10.264, 0.127, 6.27], [8.08, 1.1, 9.516], [1.082, 3.734, 11.777], [3.665, 1.458, 11.689], [8.94, 6.652, 14.648], [7.133, 7.172, 12.677], [9.132, 2.937, 5.933], [0.816, 5.0, 5.857], [6.099, 10.469, 8.08], [2.01, 7.905, 10.173], [6.217, 2.586, 6.204], [9.75, 4.507, 8.323], [0.475, 6.271, 11.411], [9.269, 3.171, 7.537], [0.504, 5.069, 7.455], [4.152, 6.164, 6.146], [0.719, 6.55, 5.293], [4.056, 9.462, 10.519], [3.755, 4.588, 6.376], [2.834, 5.327, 12.616], [2.544, 9.824, 8.451], [3.454, 4.271, 7.94], [0.188, 8.466, 12.344], [7.463, 6.754, 8.462], [4.802, 6.777, 11.626], [8.131, 2.805, 11.555], [3.888, 0.28, 6.456], [4.923, 3.544, 5.878], [3.204, 8.661, 9.372], [9.679, 10.195, 7.733], [2.706, 1.816, 18.547], [3.644, 3.256, 21.34], [0.919, 3.248, 21.534], [5.049, 8.498, 21.83], [3.677, 1.5, 23.291], [8.928, 1.5, 23.291], [8.529, 3.552, 15.302], [4.146, 9.958, 13.163], [0.912, 6.745, 21.539], [8.922, 4.999, 23.305], [8.22, 2.801, 17.18], [4.456, 8.521, 19.525], [10.716, 3.432, 18.03], [7.648, 4.99, 18.896], [10.295, 4.995, 21.83], [3.672, 4.997, 23.3], [1.238, 1.493, 23.349], [8.765, 1.885, 14.434], [3.636, 6.742, 21.343], [9.48, 9.582, 14.387], [8.886, 6.743, 21.344], [8.638, 6.782, 19.265], [8.895, 3.259, 21.344], [0.919, 10.243, 21.531], [5.239, 10.623, 17.819], [0.978, 7.876, 15.996], [2.386, 3.248, 22.922], [8.925, 8.496, 23.295], [6.856, 5.073, 16.08], [6.484, 8.503, 23.36], [3.843, 6.558, 19.06], [5.943, 8.778, 17.096], [2.0, 6.932, 18.42], [7.51, 4.4, 13.693], [5.048, 4.999, 21.829], [7.637, 3.251, 22.927], [6.165, 10.247, 21.538], [1.989, 9.897, 18.386], [10.103, 1.474, 19.652], [1.55, 9.676, 14.263], [7.552, 8.465, 18.774], [10.035, 5.042, 19.787], [4.194, 8.971, 16.089], [1.234, 8.496, 23.355], [3.936, 3.313, 19.105], [6.488, 1.499, 23.352], [10.3, 8.494, 21.827], [6.481, 4.999, 23.358], [8.647, 10.162, 19.167], [5.054, 1.501, 21.826], [3.673, 8.496, 23.297], [7.632, 6.748, 22.93], [6.17, 3.252, 21.537], [8.872, 3.152, 19.067], [6.162, 6.751, 21.544], [3.783, 10.462, 19.18], [3.643, 10.246, 21.342], [11.198, 8.36, 17.838], [10.448, 7.938, 14.35], [7.411, 10.317, 16.752], [2.385, 10.243, 22.922], [3.156, 7.5, 13.731], [8.895, 10.246, 21.342], [0.888, 1.201, 17.998], [1.231, 4.995, 23.356], [10.305, 1.495, 21.824], [7.635, 10.248, 22.924], [10.002, 10.118, 17.732], [5.12, 5.724, 14.023], [2.381, 6.743, 22.926], [10.004, 8.431, 19.713], [10.765, 10.608, 12.867], [6.71, 8.072, 15.346], [4.856, 3.756, 15.23], [10.374, 4.103, 15.188], [5.038, 5.012, 19.764], [4.117, 4.941, 17.479], [5.577, 3.097, 17.777], [5.688, 2.936, 12.489], [1.124, 2.764, 14.888], [9.986, 6.574, 17.84], [0.92, 1.465, 16.127], [0.974, 1.804, 13.398], [6.076, 5.037, 17.756], [5.599, 6.871, 17.871], [7.617, 1.401, 19.096], [6.627, 1.457, 17.276], [2.775, 3.359, 15.099], [0.838, 5.128, 18.484], [2.349, 4.688, 19.359], [3.233, 9.114, 14.533], [6.226, 1.87, 15.516], [7.496, 10.613, 14.34], [4.818, 1.587, 19.836], [7.154, 6.547, 14.439]]}, "notes_on_the_results": {"known_limit": "Where our DFT code holds a lanthanide's 4f shell in the core, it uses pslibrary's PAW files with an added f projector. That projector was set by agreement with VASP, so a repeat in VASP isn't wholly independent. "}, "run_times": ["melt and quench of 2 cells with the learned potential PET-MAD, 64 runs (167 atoms): 2,032 to 8,424 s each on 4 vCPUs (AMD EPYC, Intel Xeon).", "r²SCAN relaxation in our DFT code, 128 runs (167 atoms): 123 to 1,285 s each on 16 vCPUs (AMD EPYC, Intel Xeon).", "HSE06 single point in our DFT code, 4 runs (167 atoms): 502 to 1,219 s each on 16 vCPUs (AMD EPYC, Intel Xeon)."]}